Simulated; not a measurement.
{"material": "amorphous Si₇₁La₂₁B₈ oxynitride with 67% N", "nominal_atomic_percent": {"B": 3.35, "La": 8.79, "N": 38.96, "O": 19.19, "Si": 29.71}, "how_its_cells_were_made": "The learned potential PET-MAD-S 1.6 cooled 6 melts of about 99 atoms (starting temperature 3900 to 4300 K) at 110 to 120 K/ps, with its pressure corrected to DFT's, to 45% of their starting temperature, and then to 300 K in a few ps. VASP, in r²SCAN+rVV10 without spin, then relaxed each glass's atoms and volume at 0 K. Springs kept the hot anions from pairing. So fast a quench leaves more disorder than a real glass has, and the composition may really crystallise or unmix.", "cell": "Number 4 of 6. One cell's values scatter about the glass's.", "atoms_in_the_cell": {"B": 3, "La": 9, "N": 40, "O": 20, "Si": 31}, "structure": {"method": "A learned potential's quench, last relaxed in r²SCAN+rVV10 by our DFT code.", "cubic_cell_side_angstrom": 10.992, "positions_angstrom": {"B": [[4.2, 3.08, 1.89], [0.12, 6.9, 5.92], [1.32, 5.57, 1.51]], "La": [[5.69, 4.71, 3.92], [4.2, 6.67, 9.12], [6.59, 4.34, 10.91], [8.9, 10.92, 6.42], [9.02, 4.36, 5.28], [3.81, 7.95, 5.37], [9.09, 6.56, 8.79], [4.54, 10.26, 1.1], [10.49, 0.18, 0.06]], "N": [[7.59, 5.54, 6.99], [5.69, 3.01, 1.82], [4.37, 1.36, 4.77], [1.18, 7.58, 5.26], [8.86, 9.74, 1.69], [7.75, 10.28, 4.42], [0.08, 10.21, 6.07], [4.87, 6.08, 6.74], [2.49, 10.12, 5.32], [7.5, 10.0, 10.12], [2.91, 10.9, 2.74], [6.79, 2.87, 6.46], [10.93, 6.44, 7.25], [6.13, 8.52, 0.95], [9.07, 5.09, 0.27], [9.89, 7.04, 2.28], [0.27, 8.84, 0.57], [0.21, 8.82, 3.39], [0.37, 1.24, 2.11], [1.11, 5.67, 2.99], [0.91, 4.5, 0.67], [2.81, 8.55, 10.22], [6.51, 7.49, 8.64], [10.21, 2.16, 4.74], [2.2, 2.57, 9.56], [4.69, 6.79, 2.71], [8.92, 1.07, 8.92], [6.35, 8.12, 5.9], [1.73, 10.79, 8.4], [2.25, 6.6, 1.0], [7.88, 2.04, 0.07], [1.89, 3.15, 4.28], [1.76, 1.6, 6.21], [4.98, 9.61, 4.06], [3.54, 4.39, 2.39], [8.52, 1.46, 2.67], [6.54, 0.22, 1.83], [3.94, 10.91, 9.54], [10.44, 2.83, 10.55], [4.08, 3.42, 6.05]], "O": [[10.02, 3.56, 2.4], [6.22, 10.23, 7.89], [8.64, 8.95, 7.92], [1.95, 0.42, 0.19], [3.55, 8.65, 7.75], [10.17, 6.48, 4.91], [3.06, 5.48, 4.89], [3.3, 2.11, 1.51], [7.7, 4.41, 3.67], [7.06, 7.92, 3.42], [4.65, 1.19, 7.3], [8.3, 3.79, 8.79], [4.62, 5.59, 0.19], [0.51, 4.7, 9.05], [8.53, 7.67, 0.08], [5.77, 4.36, 8.76], [2.49, 5.25, 7.48], [6.13, 1.32, 9.43], [0.37, 3.91, 6.45], [7.15, 6.14, 1.66]], "Si": [[10.26, 8.7, 1.98], [7.56, 0.72, 9.91], [3.68, 5.0, 6.38], [2.31, 4.65, 3.63], [1.02, 3.56, 10.14], [6.15, 7.42, 2.19], [1.53, 10.95, 6.62], [3.82, 5.94, 1.55], [7.67, 9.06, 0.54], [0.85, 5.07, 7.52], [8.74, 6.42, 1.22], [6.55, 9.06, 4.53], [8.99, 2.58, 9.71], [2.46, 0.95, 9.62], [0.92, 9.27, 4.91], [6.95, 4.08, 7.68], [6.42, 6.85, 6.96], [7.06, 1.82, 1.68], [3.03, 2.3, 5.26], [3.77, 10.77, 4.2], [5.21, 0.36, 8.52], [7.92, 10.82, 2.82], [5.27, 2.17, 6.17], [0.13, 7.03, 3.63], [10.24, 4.01, 0.86], [2.93, 9.59, 8.89], [0.66, 2.63, 5.4], [7.17, 9.07, 8.61], [2.03, 1.02, 1.84], [10.11, 2.02, 3.02], [1.7, 8.05, 0.32]]}}, "density": {"method": "The volume that VASP's r²SCAN+rVV10 gave after the learned potential's quench.", "known_error": "It was 4% from the measured density (root mean square) in 45 oxide glasses and dense films.", "g_per_cm3": 3.79}, "thermal_conductivity": {"method": "Calculated by the harmonic theory of Allen and Feldman, in r²SCAN+rVV10 without spin, by our plane-wave PAW DFT code. That relaxed the cell's atoms again at its volume, to 0.003 eV/Å, and found its force constants by perturbation theory, at 500 eV and Γ. They were interpolated to 4×4×4 wavevectors, with the long-ranged forces of the Born charges. A mode's diffusivity sums its couplings to the others by the heat flux, and we gave that sum's delta function a Gaussian's standard deviation of 1.5 meV, which is four spacings of the lower half of the modes. The modes have Bose–Einstein statistics, and the structure is frozen at every temperature. Anharmonicity, the long free paths of sound waves, any electrons' heat and a film's interfaces are left out.", "known_error": "It usually reads low, and it failed its check on films. For about 55 bulk oxide glasses at room temperature, it gave a median 0.8 of the measured value, and 0.65 to 1.1 for eight in ten. About a quarter of those were measured as diffusivities, which we multiplied by our own heat capacities. For 19 oxide and nitride films the median was 0.8 too, but that range was 0.5 to 1.6, and it predicted the changes between one laboratory's films no better than assuming none. In–Zn and In–Ga–Zn oxides read 0.45 to 0.75, and no oxide of Hf or Zr could be checked. Other temperatures are nearly unchecked, and the cold values can be much lower still, as Si₃N₄'s was at 100 K.", "at_300_k_w_per_m_k": 0.856, "along_x_y_and_z_at_300_k_w_per_m_k": [0.783, 0.978, 0.805], "by_temperature_w_per_m_k": {"100 K": 0.339, "150 K": 0.523, "200 K": 0.666, "250 K": 0.774, "300 K": 0.856, "400 K": 0.965, "500 K": 1.03, "600 K": 1.07}}, "dielectric_response": {"method": "Perturbation theory in r²SCAN+rVV10 by our DFT code, on a shifted 2×2×2 mesh, with the ions' part from the harmonic modes at Γ. One soft mode can dominate that part in a cell.", "known_error": "These weren't themselves checked against measurements. In 356 oxide cells both constants were a median 2% above those of a method in VASP, whose static constant erred by about 25% against measured oxides. That one was 1.6 to 1.8 times too high for five of nine films with much La or Zr, and only 0.4 to 0.6 of the four highest measured constants, those of Nb₂O₅, SrTa₂O₆, LaLuO₃ and a bismuth borate.", "electronic_dielectric_constant": 3.93, "static_dielectric_constant": 10.6, "mean_born_charges_e": {"B": 2.25, "La": 3.96, "N": -2.47, "O": -2.12, "Si": 3.19}}, "run_times": ["r²SCAN+rVV10 relaxation, perturbation theory with a field and Allen–Feldman sums in our DFT code (103 atoms): 447 s on 16 vCPUs (AMD EPYC)."]}